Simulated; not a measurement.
{"property": "XPS core-level shifts at a defect", "host": "zircon, ZrSiO₄", "formula": "ZrSiO4", "space_group": "I4_1/amd", "defect": "a vacancy of Si", "symbol": "v_Si(-4)", "charge": -4, "series": ["Core-level shifts of the host's atoms around native defects in zircon, ZrSiO₄"], "method": "Every value is calculated by DFT, and not measured, in the plane-wave PAW program VASP 6.6.1. The cell has 180 sites, on a lattice from r²SCAN in our DFT code, with one mean-value k-point, a cutoff of 410 eV and the PAW files O, Si_GW and Zr_sv. The start is the lowest state of this charge in an earlier search of many sites, shapes and spins, in r²SCAN and HSE06. Its relaxation is in the meta-GGA r²SCAN, as a closed shell. That state's bonds, charges and core levels are used to choose at most three atoms, within 5.5 Å of the defect. On that structure, r²SCAN, the screened hybrid HSE06 and the GGA PBEsol give each one's binding energy as the difference of two total energies (ΔSCF), without and with a whole core hole. Its electron leaves the cell, the valence electrons relax, and the atoms and the other core electrons are held. The hole has no spin, and there is no spin–orbit coupling. Such an energy holds a constant of the PAW file, so only its shift is given, from a reference in the same supercell. Our own code aligns each cell with the perfect one by its far atoms' core levels, and takes out the potential of a charged defect's images, as Kumagai and Oba's point charges (Phys. Rev. B 89, 195205) in the crystal's calculated static permittivity. Bader charges are from critic2, with the smooth valence density summed in the whole density's basins, so they can differ from all-electron ones. The warm-ups start from neutral atoms' density, which in a charged cell draws a harmless warning from VASP's mixer (BRMIX).", "definitions": "A positive shift is to a higher binding energy. It's that between two peaks of one sample, with one Fermi level, in the limit of few defects. A defect that moves the Fermi level also moves all the peaks together, which isn't counted. A charged defect's own potential is counted, with no screening by free carriers or by a nearby defect of the other sign. The initial-state part is from the Kohn–Sham core level in the ground state, and the screening part is the rest, which is negative where the electrons screen the hole better than at the reference. The final state is the one that an SCF with a closed shell reached, and there are no satellites, widths or intensities. Few atoms lie beside a dilute defect, so a shift doesn't show that its peak could be seen. A small v is a vacancy.", "lab_check": "This method missed its lab check, whose mark was a mean miss of 25%. On 36 shifts of a host's atom with one or two known bonds changed, r²SCAN's mean miss was 0.63 eV, or 56% of the measured shifts' mean size (59% in HSE06 and 52% in PBEsol). Of the 34 that were measured at 0.3 eV or more, it gave 33 the right sign and 1 almost no shift, but it gave the smaller shift of Si–H in silicon the wrong sign. All are lines of O, C, Si, Ge or As, so no metal's line was checked, and none was measured at a lone defect in a bulk crystal. They are of the same bond at a surface, at an interface or in a film, where its strain, screening and charge differ. Our shift was too large in 13 of the 14 where our defect was charged (mostly O–H), and too small in 15 of the 22 where it was neutral. On 6 shifts between two forms of a guest, mostly in heavily doped or implanted samples, r²SCAN's mean miss was 2.55 eV (89%), with every sign right. Most of that miss is from two shifts in SiO₂ between forms of opposite charge, which it made about 2.5 times too large.", "known_error": "In our tests in r²SCAN, a cell about twice as large moved 35 shifts at 16 charged defects by a mean 0.02 eV (1.5% of their mean size) and at most 0.08, and 12 shifts at 6 neutral ones by a mean 0.04 eV (6%) and at most 0.15, at a deep defect in silicon. A cutoff of 600 eV with harder PAW files for the light elements moved 20 shifts by a mean 0.01 eV (0.7%). Like atoms' core levels in the perfect cells differ by up to 0.04 eV, and mostly by under 0.01, so a shift of under 0.1 eV means little. Searching 61 defects again, with three times the random moves, found a lower state at 7 of their 183 stable charges (4%).", "notes": ["In our tests on a few gas molecules, the frozen core of this PAW file for Si made Si 2p shifts about 10% larger than all-electron ΔSCF's in PySCF with bonds to F or Cl, and about 20% with bonds to O."], "lines": [{"line": "O 1s", "atom": "O1", "which": "the O whose bonds the defect changes most, or one of several such, which is on or near a site of its own, 1.8 Å from the nearest part of the defect", "neighbours_in_r²SCAN": "2 Zr at 1.90 to 2.01 Å", "Bader_charge_in_r²SCAN_e": -1.16, "against": "the line of O in the perfect crystal", "shift_eV": {"r²SCAN": -3.27, "HSE06": -3.37, "PBEsol": -3.12}, "agreement_between_methods": "The three methods agree on the sign. They span 0.25 eV, or 8% of their mean size.", "parts_in_r²SCAN_eV": {"initial_state": -2.62, "screening": -0.65}, "alignment_and_images_included_in_r²SCAN_eV": -1.08, "reference_sites_in_r²SCAN": [{"neighbours": "1 Si at 1.62 Å and 2 Zr at 2.13 to 2.28 Å", "Bader_charge_e": -1.48}]}, {"line": "Zr 3d", "atom": "Zr6", "which": "of the Zr at and around the defect, the one with the largest initial-state shift, which is on or near a site of its own, 2.7 Å from the nearest part of the defect", "neighbours_in_r²SCAN": "8 O at 2.01 to 2.60 Å", "Bader_charge_in_r²SCAN_e": 2.71, "against": "the line of Zr in the perfect crystal", "shift_eV": {"r²SCAN": -1.86, "HSE06": -1.93, "PBEsol": -1.78}, "agreement_between_methods": "The three methods agree on the sign. They span 0.15 eV, or 8% of their mean size.", "parts_in_r²SCAN_eV": {"initial_state": -1.88, "screening": 0.02}, "alignment_and_images_included_in_r²SCAN_eV": -1.06, "reference_sites_in_r²SCAN": [{"neighbours": "8 O at 2.13 to 2.28 Å", "Bader_charge_e": 2.75}]}, {"line": "Si 2p", "atom": "Si17", "which": "of the Si at and around the defect, the one with the largest initial-state shift, which is on or near a site of its own, 3.6 Å from the nearest part of the defect", "neighbours_in_r²SCAN": "4 O at 1.62 to 1.63 Å", "Bader_charge_in_r²SCAN_e": 3.19, "against": "the line of Si in the perfect crystal", "shift_eV": {"r²SCAN": -0.98, "HSE06": -1.0, "PBEsol": -0.96}, "agreement_between_methods": "The three methods agree on the sign. They span 0.04 eV, or 4% of their mean size.", "parts_in_r²SCAN_eV": {"initial_state": -0.98, "screening": 0.0}, "alignment_and_images_included_in_r²SCAN_eV": -1.03, "reference_sites_in_r²SCAN": [{"neighbours": "4 O at 1.62 Å", "Bader_charge_e": 3.19}]}], "structure_in_r²SCAN": {"shape": "A 4-fold site of Si is empty.", "largest_force_eV_per_Å": 0.03, "triplet_above_the_closed_shell_at_this_structure_and_k_point_eV": 4.75, "nearest_and_most_shifted_atoms": {"columns": "atom, x, y and z (Å from the defect's middle), Bader charge (e), and initial-state shift (eV; O 1s, Si 2p and Zr 3d) from its own site in the perfect crystal, or for one of the defect's own atoms from its reference", "rows": ["O1 0.002 1.317 1.167 -1.16 -2.62", "O2 -0.001 -1.317 1.167 -1.16 -2.62", "O3 1.317 -0.001 -1.168 -1.16 -2.62", "O4 -1.317 0.001 -1.168 -1.16 -2.62", "Zr5 0.000 0.000 2.682 +2.71 -1.88", "Zr6 0.000 0.000 -2.683 +2.71 -1.88", "O7 -2.142 -0.004 2.579 -1.49 -1.08", "O8 2.142 0.004 2.580 -1.49 -1.09", "O9 0.004 -2.142 -2.580 -1.49 -1.09", "O10 -0.004 2.142 -2.580 -1.49 -1.09", "Zr11 -0.001 3.184 1.536 +2.66 -1.85", "Zr12 -3.184 -0.001 -1.536 +2.66 -1.85", "Zr13 3.184 0.001 -1.536 +2.66 -1.85", "Zr14 0.001 -3.184 1.536 +2.66 -1.85", "O15 -3.345 1.234 0.434 -1.49 -1.04", "O16 3.346 -1.234 0.434 -1.49 -1.04", "Si17 0.003 -3.325 -1.476 +3.19 -0.98"]}, "primitive_cell_Å": ["3.3114 3.3114 2.9940", "-3.3114 -3.3114 2.9940", "3.3114 -3.3114 -2.9940"], "supercell_matrix": [[-3, -2, -2], [2, 0, -1], [0, -1, 2]], "nearest_image_Å": 13.8}, "run_times": ["r²SCAN relaxation in VASP, with core levels and a triplet's single point (179 atoms): 1,756 s on 16 vCPUs (AMD EPYC).", "r²SCAN relaxation of the perfect cell in VASP, with core levels (180 atoms): 726 s on 16 vCPUs (AMD EPYC).", "r²SCAN single point in VASP, and its Bader charges in critic2, 2 runs (179 to 180 atoms): 317 to 395 s each on 16 vCPUs (AMD EPYC, Intel Xeon).", "r²SCAN single points without a core hole and with each, in VASP, from a semilocal warm-up, 4 runs (179 to 180 atoms): 454 to 1,286 s each on 16 vCPUs (AMD EPYC).", "HSE06 single point without a core hole, in VASP, from a semilocal warm-up, 2 runs (179 to 180 atoms): 1,585 to 2,273 s each on 16 vCPUs (AMD EPYC).", "HSE06 single point with a core hole, in VASP, from a semilocal warm-up, 6 runs (179 to 180 atoms): 1,510 to 2,283 s each on 16 vCPUs (AMD EPYC).", "PBEsol single points without a core hole and with each, in VASP, from a semilocal warm-up, 4 runs (179 to 180 atoms): 409 to 996 s each on 16 vCPUs (AMD EPYC).", "PBEsol single point without a core hole, in VASP, from a semilocal warm-up (180 atoms): 254 s on 16 vCPUs (AMD EPYC)."]}